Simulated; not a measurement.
{"material": "amorphous Si₈₉Al₁₁ oxynitride with 65% N", "nominal_atomic_percent": {"Al": 4.46, "N": 38.66, "O": 20.82, "Si": 36.06}, "how_its_cells_were_made": "The learned potential PET-MAD-S 1.6 cooled 6 melts of about 100 atoms (starting temperature 3600 to 4100 K) at 80 to 89 K/ps, with its pressure corrected to DFT's, to 45% of their starting temperature, and then to 300 K in a few ps. VASP, in r²SCAN+rVV10 without spin, then relaxed each glass's atoms and volume at 0 K. Springs kept the hot anions from pairing. So fast a quench leaves more disorder than a real glass has, and the composition may really crystallise or unmix.", "cell": "Number 3 of 6. One cell's values scatter about the glass's.", "atoms_in_the_cell": {"Al": 5, "N": 39, "O": 21, "Si": 36}, "structure": {"method": "A learned potential's quench, last relaxed in r²SCAN+rVV10 by our DFT code.", "cubic_cell_side_angstrom": 10.418, "positions_angstrom": {"Al": [[3.75, 9.55, 9.54], [9.77, 2.9, 10.39], [5.13, 6.35, 6.37], [8.83, 2.29, 7.49], [10.17, 1.52, 4.76]], "N": [[9.3, 4.65, 10.11], [0.8, 6.76, 0.48], [7.63, 8.49, 8.9], [8.79, 6.11, 7.88], [1.67, 9.16, 1.8], [4.96, 8.14, 10.21], [5.99, 6.16, 1.77], [5.04, 8.8, 2.54], [5.38, 7.77, 5.09], [9.21, 3.0, 4.07], [7.33, 3.63, 2.0], [0.89, 4.8, 7.65], [5.64, 4.52, 5.92], [7.79, 6.83, 3.91], [5.05, 9.46, 8.04], [10.15, 8.16, 3.68], [3.4, 5.59, 6.54], [2.77, 1.9, 2.35], [9.27, 5.46, 2.49], [9.99, 5.62, 5.33], [1.97, 8.94, 9.32], [3.65, 2.74, 5.04], [8.43, 7.07, 0.89], [8.72, 1.38, 0.21], [1.14, 7.18, 7.35], [2.64, 8.68, 4.32], [2.37, 4.62, 1.56], [4.96, 3.42, 1.43], [1.49, 0.98, 4.58], [7.6, 3.56, 7.89], [9.87, 9.21, 0.18], [6.13, 6.85, 7.77], [1.43, 3.86, 4.12], [7.28, 9.56, 0.84], [7.42, 9.45, 3.68], [10.28, 2.74, 6.26], [8.03, 8.38, 6.19], [5.74, 1.74, 6.69], [4.22, 0.05, 4.89]], "O": [[3.36, 6.92, 1.35], [3.93, 1.06, 8.62], [10.18, 9.39, 7.55], [10.17, 3.09, 1.64], [2.87, 2.91, 10.14], [6.29, 1.03, 1.72], [6.37, 1.11, 9.32], [9.62, 0.25, 2.58], [8.28, 0.69, 7.23], [2.35, 2.65, 7.62], [9.43, 10.35, 5.11], [1.48, 6.51, 3.25], [3.59, 0.16, 0.56], [2.15, 9.78, 6.75], [5.95, 2.02, 3.94], [6.69, 4.93, 9.93], [10.26, 2.46, 8.71], [0.94, 0.96, 0.65], [4.82, 3.53, 8.38], [2.81, 5.79, 9.32], [3.74, 5.15, 3.92]], "Si": [[2.26, 5.86, 7.74], [7.01, 8.1, 4.78], [5.86, 8.2, 8.81], [6.01, 3.44, 7.19], [2.35, 2.34, 3.99], [4.37, 8.83, 4.2], [0.85, 3.15, 7.59], [9.87, 0.33, 0.92], [1.29, 8.83, 7.76], [7.2, 0.74, 0.21], [2.31, 0.41, 1.45], [8.05, 4.85, 8.94], [8.99, 3.67, 2.55], [3.54, 2.61, 8.71], [6.44, 9.74, 2.29], [9.72, 5.94, 0.75], [4.0, 4.4, 5.39], [1.01, 8.51, 0.27], [2.36, 5.97, 0.47], [6.07, 2.55, 2.44], [2.27, 5.09, 3.22], [2.51, 10.17, 5.21], [8.91, 9.77, 6.65], [9.5, 6.55, 3.97], [3.25, 3.17, 1.27], [5.43, 0.65, 8.02], [10.32, 3.96, 4.96], [4.88, 7.5, 1.32], [4.93, 1.59, 5.18], [10.29, 6.03, 7.04], [1.46, 8.17, 3.21], [7.72, 7.38, 7.6], [7.62, 6.44, 2.27], [8.32, 8.51, 0.01], [6.18, 4.61, 1.02], [9.14, 9.55, 3.64]]}}, "density": {"method": "The volume that VASP's r²SCAN+rVV10 gave after the learned potential's quench.", "known_error": "It was 4% from the measured density (root mean square) in 45 oxide glasses and dense films.", "g_per_cm3": 2.98}, "thermal_conductivity": {"method": "Calculated by the harmonic theory of Allen and Feldman, in r²SCAN+rVV10 without spin, by our plane-wave PAW DFT code. That relaxed the cell's atoms again at its volume, to 0.003 eV/Å, and found its force constants by perturbation theory, at 500 eV and Γ. They were interpolated to 4×4×4 wavevectors, with the long-ranged forces of the Born charges. A mode's diffusivity sums its couplings to the others by the heat flux, and we gave that sum's delta function a Gaussian's standard deviation of 1.7 meV, which is four spacings of the lower half of the modes. The modes have Bose–Einstein statistics, and the structure is frozen at every temperature. Anharmonicity, the long free paths of sound waves, any electrons' heat and a film's interfaces are left out.", "known_error": "It usually reads low, and it failed its check on films. For about 55 bulk oxide glasses at room temperature, it gave a median 0.8 of the measured value, and 0.65 to 1.1 for eight in ten. About a quarter of those were measured as diffusivities, which we multiplied by our own heat capacities. For 19 oxide and nitride films the median was 0.8 too, but that range was 0.5 to 1.6, and it predicted the changes between one laboratory's films no better than assuming none. In–Zn and In–Ga–Zn oxides read 0.45 to 0.75, and no oxide of Hf or Zr could be checked. Other temperatures are nearly unchecked, and the cold values can be much lower still, as Si₃N₄'s was at 100 K.", "cautions": ["Some of these results are doubtful; see the notes after them."], "at_300_k_w_per_m_k": 1.36, "along_x_y_and_z_at_300_k_w_per_m_k": [1.32, 1.42, 1.34], "by_temperature_w_per_m_k": {"100 K": 0.505, "150 K": 0.814, "200 K": 1.05, "250 K": 1.23, "300 K": 1.36, "400 K": 1.54, "500 K": 1.64, "600 K": 1.71}, "notes_on_the_results": {"cautions": ["In this cell, halving or doubling the Gaussian changes the value at 100 K by 18%."]}}, "dielectric_response": {"method": "Perturbation theory in r²SCAN+rVV10 by our DFT code, on a shifted 2×2×2 mesh, with the ions' part from the harmonic modes at Γ. One soft mode can dominate that part in a cell.", "known_error": "These weren't themselves checked against measurements. In 356 oxide cells both constants were a median 2% above those of a method in VASP, whose static constant erred by about 25% against measured oxides. That one was 1.6 to 1.8 times too high for five of nine films with much La or Zr, and only 0.4 to 0.6 of the four highest measured constants, those of Nb₂O₅, SrTa₂O₆, LaLuO₃ and a bismuth borate.", "electronic_dielectric_constant": 3.51, "static_dielectric_constant": 7.2, "mean_born_charges_e": {"Al": 2.85, "N": -2.31, "O": -1.97, "Si": 3.25}}, "run_times": ["r²SCAN+rVV10 relaxation, perturbation theory with a field and Allen–Feldman sums in our DFT code (101 atoms): 322 s on 16 vCPUs (AMD EPYC)."]}